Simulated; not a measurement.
{"formula": "Li2SO4·H2O", "space_group": "P2_1", "property": "infrared spectrum", "method": {"name": "r²SCAN, from the harmonic vibrations at Γ and the Born charges", "program": "dft", "known_error": "In our tests of r²SCAN on 200 measured infrared and Raman lines of 41 crystals, half of the frequencies were within 1.6% and nine in ten within 7%, soft ones worst, but no intensity was compared with a measurement."}, "notes": ["By symmetry, the optical modes are 29A + 28B, seen in both Raman and infrared spectra.", "Only a few kinds of bond are examined in naming a mode's motion, so it may also stretch others.", "The lines are at their harmonic, transverse frequencies. Stability away from Γ wasn't calculated. Intensities are areas, averaged over directions and for a mole of the formula as it's written. A relative one has the largest as 100. Brackets give the direction of the field that is absorbed. Only the main shares of the kinetic energy are given.", "Harmonic stretches of bonds to H lie several per cent above the real ones.", "The remaining notes are on the crystal's structure and ground state.", "The gap in r²SCAN is typically 20 to 30% too narrow, by our tests."], "caution": "Some of these results are doubtful; see the notes after them.", "values": {"infrared_active_lines": 57, "strongest_line_cm-1": 1098, "its_intensity_km_per_mol": 723, "total_intensity_km_per_mol": 5853, "highest_polar_longitudinal_frequency_cm-1": 3662, "lines": [{"frequency_cm-1": 75, "symmetry": "A (∥ b)", "relative_intensity": 2, "raman_active": true, "kinetic_energy": "O 83%"}, {"frequency_cm-1": 88, "symmetry": "B (⊥ b)", "relative_intensity": 0, "raman_active": true, "kinetic_energy": "O 83%"}, {"frequency_cm-1": 99, "symmetry": "A (∥ b)", "relative_intensity": 0, "raman_active": true, "kinetic_energy": "O 69%, S 23%", "motion": "shifts SO₄ groups"}, {"frequency_cm-1": 121, "symmetry": "B (⊥ b)", "relative_intensity": 0, "raman_active": true, "kinetic_energy": "O 79%"}, {"frequency_cm-1": 133, "symmetry": "A (∥ b)", "relative_intensity": 0, "raman_active": true, "kinetic_energy": "O 90%", "motion": "turns SO₄ groups"}, {"frequency_cm-1": 139, "symmetry": "A (∥ b)", "relative_intensity": 1, "raman_active": true, "kinetic_energy": "O 88%", "motion": "turns SO₄ groups"}, {"frequency_cm-1": 148, "symmetry": "B (⊥ b)", "relative_intensity": 2, "raman_active": true, "kinetic_energy": "O 70%"}, {"frequency_cm-1": 152, "symmetry": "A (∥ b)", "relative_intensity": 1, "raman_active": true, "kinetic_energy": "O 77%"}, {"frequency_cm-1": 158, "symmetry": "B (⊥ b)", "relative_intensity": 1, "raman_active": true, "kinetic_energy": "O 95%", "motion": "turns SO₄ groups"}, {"frequency_cm-1": 170, "symmetry": "A (∥ b)", "relative_intensity": 5, "raman_active": true, "kinetic_energy": "O 81%", "motion": "shifts H₂O groups"}, {"frequency_cm-1": 190, "symmetry": "A (∥ b)", "relative_intensity": 1, "raman_active": true, "kinetic_energy": "O 70%"}, {"frequency_cm-1": 199, "symmetry": "B (⊥ b)", "relative_intensity": 2, "raman_active": true, "kinetic_energy": "O 84%"}, {"frequency_cm-1": 213, "symmetry": "B (⊥ b)", "relative_intensity": 2, "raman_active": true, "kinetic_energy": "O 82%", "motion": "shifts H₂O groups"}, {"frequency_cm-1": 222, "symmetry": "A (∥ b)", "relative_intensity": 0, "raman_active": true, "kinetic_energy": "O 73%"}, {"frequency_cm-1": 259, "symmetry": "B (⊥ b)", "relative_intensity": 2, "raman_active": true, "kinetic_energy": "O 93%", "motion": "turns SO₄ groups"}, {"frequency_cm-1": 336, "symmetry": "A (∥ b)", "relative_intensity": 5, "raman_active": true, "kinetic_energy": "Li 84%"}, {"frequency_cm-1": 370, "symmetry": "B (⊥ b)", "relative_intensity": 35, "raman_active": true, "kinetic_energy": "Li 72%, O 28%"}, {"frequency_cm-1": 382, "symmetry": "A (∥ b)", "relative_intensity": 2, "raman_active": true, "kinetic_energy": "Li 44%, O 33%, H 22%"}, {"frequency_cm-1": 383, "symmetry": "B (⊥ b)", "relative_intensity": 7, "raman_active": true, "kinetic_energy": "Li 86%"}, {"frequency_cm-1": 392, "symmetry": "A (∥ b)", "relative_intensity": 45, "raman_active": true, "kinetic_energy": "H 47%, Li 35%, O 18%"}, {"frequency_cm-1": 403, "symmetry": "B (⊥ b)", "relative_intensity": 5, "raman_active": true, "kinetic_energy": "Li 57%, O 42%"}, {"frequency_cm-1": 403, "symmetry": "A (∥ b)", "relative_intensity": 0, "raman_active": true, "kinetic_energy": "Li 82%"}, {"frequency_cm-1": 425, "symmetry": "B (⊥ b)", "relative_intensity": 3, "raman_active": true, "kinetic_energy": "Li 81%, O 16%"}, {"frequency_cm-1": 425, "symmetry": "A (∥ b)", "relative_intensity": 3, "raman_active": true, "kinetic_energy": "Li 66%, O 19%"}, {"frequency_cm-1": 441, "symmetry": "A (∥ b)", "relative_intensity": 0, "raman_active": true, "kinetic_energy": "Li 68%, O 28%"}, {"frequency_cm-1": 455, "symmetry": "B (⊥ b)", "relative_intensity": 28, "raman_active": true, "kinetic_energy": "Li 67%, O 25%"}, {"frequency_cm-1": 476, "symmetry": "A (∥ b)", "relative_intensity": 4, "raman_active": true, "kinetic_energy": "O 58%, Li 36%"}, {"frequency_cm-1": 481, "symmetry": "B (⊥ b)", "relative_intensity": 8, "raman_active": true, "kinetic_energy": "Li 50%, O 45%"}, {"frequency_cm-1": 498, "symmetry": "A (∥ b)", "relative_intensity": 6, "raman_active": true, "kinetic_energy": "O 51%, Li 43%"}, {"frequency_cm-1": 501, "symmetry": "A (∥ b)", "relative_intensity": 5, "raman_active": true, "kinetic_energy": "O 56%, Li 38%"}, {"frequency_cm-1": 503, "symmetry": "B (⊥ b)", "relative_intensity": 33, "raman_active": true, "kinetic_energy": "Li 54%, O 45%"}, {"frequency_cm-1": 520, "symmetry": "B (⊥ b)", "relative_intensity": 0, "raman_active": true, "kinetic_energy": "O 50%, Li 43%"}, {"frequency_cm-1": 584, "symmetry": "A (∥ b)", "relative_intensity": 29, "raman_active": true, "kinetic_energy": "H 72%", "motion": "turns H₂O groups"}, {"frequency_cm-1": 610, "symmetry": "B (⊥ b)", "relative_intensity": 11, "raman_active": true, "kinetic_energy": "O 64%, S 20%", "motion": "bends SO₄ groups"}, {"frequency_cm-1": 618, "symmetry": "B (⊥ b)", "relative_intensity": 17, "raman_active": true, "kinetic_energy": "O 43%, H 40%"}, {"frequency_cm-1": 632, "symmetry": "A (∥ b)", "relative_intensity": 0, "raman_active": true, "kinetic_energy": "O 70%, S 19%", "motion": "bends SO₄ groups"}, {"frequency_cm-1": 640, "symmetry": "A (∥ b)", "relative_intensity": 8, "raman_active": true, "kinetic_energy": "O 73%, S 21%", "motion": "bends SO₄ groups"}, {"frequency_cm-1": 644, "symmetry": "B (⊥ b)", "relative_intensity": 2, "raman_active": true, "kinetic_energy": "O 71%, S 19%", "motion": "bends SO₄ groups"}, {"frequency_cm-1": 649, "symmetry": "A (∥ b)", "relative_intensity": 2, "raman_active": true, "kinetic_energy": "O 67%", "motion": "bends SO₄ groups"}, {"frequency_cm-1": 652, "symmetry": "B (⊥ b)", "relative_intensity": 4, "raman_active": true, "kinetic_energy": "H 40%, O 35%, Li 16%"}, {"frequency_cm-1": 672, "symmetry": "B (⊥ b)", "relative_intensity": 13, "raman_active": true, "kinetic_energy": "H 63%, O 27%", "motion": "turns H₂O groups"}, {"frequency_cm-1": 748, "symmetry": "A (∥ b)", "relative_intensity": 0, "raman_active": true, "kinetic_energy": "H 86%", "motion": "turns H₂O groups"}, {"frequency_cm-1": 821, "symmetry": "B (⊥ b)", "relative_intensity": 5, "raman_active": true, "kinetic_energy": "H 95%", "motion": "turns H₂O groups"}, {"frequency_cm-1": 1001, "symmetry": "A (∥ b)", "relative_intensity": 0, "raman_active": true, "kinetic_energy": "O 99%", "motion": "stretches S–O symmetrically"}, {"frequency_cm-1": 1006, "symmetry": "B (⊥ b)", "relative_intensity": 1, "raman_active": true, "kinetic_energy": "O 98%", "motion": "stretches S–O symmetrically"}, {"frequency_cm-1": 1098, "symmetry": "B (⊥ b)", "relative_intensity": 100, "raman_active": true, "kinetic_energy": "O 56%, S 44%", "motion": "stretches S–O antisymmetrically"}, {"frequency_cm-1": 1100, "symmetry": "A (∥ b)", "relative_intensity": 97, "raman_active": true, "kinetic_energy": "O 56%, S 43%", "motion": "stretches S–O antisymmetrically"}, {"frequency_cm-1": 1113, "symmetry": "B (⊥ b)", "relative_intensity": 22, "raman_active": true, "kinetic_energy": "O 55%, S 44%", "motion": "stretches S–O antisymmetrically"}, {"frequency_cm-1": 1146, "symmetry": "A (∥ b)", "relative_intensity": 3, "raman_active": true, "kinetic_energy": "O 55%, S 44%", "motion": "stretches S–O antisymmetrically"}, {"frequency_cm-1": 1152, "symmetry": "B (⊥ b)", "relative_intensity": 76, "raman_active": true, "kinetic_energy": "O 56%, S 43%", "motion": "stretches S–O antisymmetrically"}, {"frequency_cm-1": 1178, "symmetry": "A (∥ b)", "relative_intensity": 0, "raman_active": true, "kinetic_energy": "O 54%, S 44%", "motion": "stretches S–O antisymmetrically"}, {"frequency_cm-1": 1589, "symmetry": "B (⊥ b)", "relative_intensity": 15, "raman_active": true, "kinetic_energy": "H 93%", "motion": "bends H₂O groups"}, {"frequency_cm-1": 1602, "symmetry": "A (∥ b)", "relative_intensity": 1, "raman_active": true, "kinetic_energy": "H 93%", "motion": "bends H₂O groups"}, {"frequency_cm-1": 3514, "symmetry": "A (∥ b)", "relative_intensity": 28, "raman_active": true, "kinetic_energy": "H 96%", "motion": "stretches O–H symmetrically"}, {"frequency_cm-1": 3592, "symmetry": "B (⊥ b)", "relative_intensity": 33, "raman_active": true, "kinetic_energy": "H 96%", "motion": "stretches O–H symmetrically"}, {"frequency_cm-1": 3635, "symmetry": "B (⊥ b)", "relative_intensity": 58, "raman_active": true, "kinetic_energy": "H 92%", "motion": "stretches O–H antisymmetrically"}, {"frequency_cm-1": 3645, "symmetry": "A (∥ b)", "relative_intensity": 73, "raman_active": true, "kinetic_energy": "H 93%", "motion": "stretches O–H antisymmetrically"}]}, "structure": {"cell": {"a": 5.457, "b": 4.822, "c": 8.134, "beta": 107.04}, "sites": [["Li", "2a", 0.0593, 0, 0.3953], ["Li", "2a", 0.1958, 0.51, 0.0067], ["H", "2a", 0.4714, 0.8897, 0.3152], ["H", "2a", 0.4926, 0.633, 0.5489], ["S", "2a", 0.2088, 0.0125, 0.7918], ["O", "2a", 0.0649, 0.1243, 0.6209], ["O", "2a", 0.1025, 0.1336, 0.9241], ["O", "2a", 0.1759, 0.707, 0.7899], ["O", "2a", 0.4136, 0.9631, 0.4088], ["O", "2a", 0.481, 0.0868, 0.8289]], "relaxed_in": "r²SCAN", "starting_structure": "a measured one from the Crystallography Open Database"}, "ground_state": {"method": "r²SCAN", "program": "dft", "energy_above_hull_meV_per_atom": 0, "magnetic_order": "none"}, "notes_on_the_results": {"notes": ["The second strongest line, at 1100 cm⁻¹, is 97% as strong as the strongest, so a small error could make them change places.", "The Born charges, as means over directions and each element's atoms, are 1.06 for Li, 0.53 for H, 3.39 for S and −1.31 for O. A line's dipole needn't follow from the mean Born charges, since their principal values run from 0.33 to 0.89 for H and from −2.24 to −0.82 for O."]}, "run_times": {"this_property": ["r²SCAN DFPT Γ-point phonons, permittivity and Born charges with their ground state (20 atoms, 48 k-points, further k-points of its own for the field's response): 35 s on 16 vCPUs (Intel Xeon)."]}}